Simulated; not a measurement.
{"formula": "MoPt", "space_group": "Pmma", "property": "relaxed structure and ground state", "method": {"name": "MS2", "program": "VASP 6.6.1", "in_general": "The crystal is relaxed with density functional theory in VASP, a plane-wave PAW code, using MS2, a meta-GGA functional, with spin. DFT starts from a learned potential's guess (PET-MAD or PET-OMat) where that lies near the starting structure, and from the starting structure too where the guess goes far. A few collinear magnetic orders are tried wherever a moment survives, and the relaxation keeps the starting symmetry unless such an order lowers it. All this is at 0 K, for perfectly ordered crystals, without zero-point energy, spin–orbit coupling, a Hubbard U or long-range dispersion forces. VASP gives the energies, forces and stresses, and our own optimiser moves the atoms and the cell, with the stress corrected for the finite cutoff. In our tests, runs on one structure settled in states up to 0.17 eV per atom apart, and volumes were up to 8% too small."}, "structure": {"cell": {"a": 4.455, "b": 2.714, "c": 4.922}, "sites": [["Mo", "2e", 0.25, 0, 0.1629], ["Pt", "2f", 0.25, 0.5, 0.6626]], "relaxed_in": "MS2", "starting_structure": "a calculated one from the Materials Project", "before_relaxation": {"space_group": "Pmma", "cell": {"a": 4.477, "b": 2.734, "c": 4.958}, "sites": [["Mo", "2e", 0.25, 0, 0.1618], ["Pt", "2f", 0.25, 0.5, 0.6627]]}}, "values": {"volume_Å3_per_atom": 14.88, "density_g_per_cm3": 16.24, "formation_energy_eV_per_atom": -0.378, "band_gap_eV": 0.0, "magnetic_order": "none"}, "notes_on_the_results": {"notes": ["Relaxed MoPt: space group Pmma, 4 atoms in the primitive cell, 14.88 Å³ per atom, 16.24 g/cm³", "Neighbours: Mo has 4 Mo (2 at 2.71 and 2 at 2.74 Å) and 8 Pt (4 at 2.75 and 4 at 2.81 Å) [anticuboctahedron]. Pt has 4 Pt (2 at 2.71 and 2 at 2.74 Å) and 8 Mo (4 at 2.75 and 4 at 2.81 Å) [anticuboctahedron].", "Formation energy: −0.378 eV per atom, from bcc Mo (space group Im-3m) and fcc Pt (space group Fm-3m).", "Magnetism: no moments. No lower state came from starting with parallel spins.", "Band gap (MS2): none, so it is a metal. The density of states at the Fermi level, averaged over about 0.1 eV, is 0.63 per eV per atom."]}, "run_times": {"this_calculation": ["VASP, MS2 single point, 3 runs (4 atoms, light settings): from 57 s (400 k-points) to 2.9 min (400 k-points, spin-polarised) on 4 vCPUs (AMD EPYC), summing to 4.9 min.", "The learned potential PET-OMat, finite-difference Hessian to precondition DFT's relaxation, 2 runs (4 atoms): 10 to 13 s each on 4 vCPUs (AMD EPYC).", "VASP, MS2 relaxation (4 atoms, 320 k-points, 3 steps): 3.2 min on 4 vCPUs (AMD EPYC).", "VASP, MS2 relaxation (4 atoms, 1,800 k-points, 3 steps): 4.4 min on 16 vCPUs (AMD EPYC).", "VASP, MS2 single point with band energies (4 atoms, 756 k-points, bands at 330 k-points): 3.2 min on 16 vCPUs (AMD EPYC).", "Together these used 2.6 vCPU-hours."]}}